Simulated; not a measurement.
{"formula": "La11Cu4Zn9", "space_group": "Cmmm", "property": "Bader charges", "method": {"name": "r²SCAN, with Bader's analysis of the density", "program": "our DFT code", "known_error": "In our tests on over 100 crystals, our DFT code's and VASP's mean charges of an element differed by 0.01 e in the median, and by about 0.3 e at most, in perchlorates, where our DFT code's match a calculation with all the electrons."}, "notes": ["Sites are numbered by element in the order of the structure's list, and are given only where an element's atoms differ by 0.05 e or more.", "A Bader charge is not an oxidation state: in a salt it's usually smaller, and in an alloy it also counts how the atoms share the space.", "Our own script averages the atoms' charges, and gives any maximum of the density on a bond between two like atoms of a non-metal or metalloid to those atoms.", "Electrons between the atoms, as in an electride, count as an atom's unless the density has a maximum there."], "values": {"mean_charges_e": {"La": 1.12, "Cu": -1.0, "Zn": -0.93}, "charges_of_unlike_sites_e": {"La1": 1.16, "La2": 1.28, "La3": 1.02, "La4": 1.28, "La5": 1.01, "Zn1": -0.72, "Zn2": -0.95, "Zn3": -0.96}, "mean_basin_volumes_Å3": {"La": 24.8, "Cu": 20.9, "Zn": 25.5}}, "structure": {"cell": {"a": 14.328, "b": 21.738, "c": 3.765}, "sites": [["La", "2a", 0, 0, 0], ["La", "4g", 0.2998, 0, 0], ["La", "4i", 0, 0.1686, 0], ["La", "4i", 0, 0.3737, 0], ["La", "8p", 0.2304, 0.1776, 0], ["Cu", "8q", 0.1572, 0.3972, 0.5], ["Zn", "2c", 0.5, 0, 0.5], ["Zn", "8q", 0.0991, 0.2714, 0.5], ["Zn", "8q", 0.1477, 0.0701, 0.5]], "relaxed_in": "r²SCAN", "starting_structure": "a calculated one from the Alexandria database"}, "ground_state": {"method": "r²SCAN", "program": "our DFT code", "energy_above_hull_meV_per_atom": 28, "magnetic_order": "none"}, "run_times": {"this_property": ["Our DFT code, r²SCAN single point with Bader charges (24 atoms, 168 k-points): 39 s on 16 vCPUs (AMD EPYC)."]}}